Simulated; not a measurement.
{"formula": "Fe2CoZnC", "space_group": "C2/m", "property": "relaxed structure and formation energy", "method": {"name": "r²SCAN", "program": "dft", "known_error": "On magnetic metals in our tests, it missed measured formation enthalpies by 0.08 eV per atom and volumes by 2% on average. Its competing phases and elements may have used any of our builds. Put on one zero, their energies agreed within 0.13 meV per atom in nine of ten, but about one magnetic run in fifty ended in another state."}, "notes": ["A learned potential took the relaxation's first steps, and DFT finished it. No distortion of lower symmetry was looked for, except any that an order of spins or orbitals brings, so the crystal may be unstable against one.", "The hull is built from a list of measured and predicted phases of these elements, in the same method. Most of those were relaxed by a learned potential and then loosely by DFT, which in a few left the potential's cell as it was.", "In our tests the cohesive energies of 22 transition metals missed by 0.4 eV per atom on average, and a compound carries its elements' errors in proportion.", "The states at the Fermi level are averaged over about 0.1 eV.", "Our list of phases has no other structure of this formula, so none was compared.", "r²SCAN puts the magnetic metals Cr, Fe and Co too low in energy beside many of their compounds, so one that has been made can seem unstable, most of all where that element is among its competing phases. In our tests, the formation energies of CoSb, Co₂P, Zr₂Co, HfCo₂, FeGe, FeSi and Cr₃Si lay about 0.1 to 0.2 eV per atom above measured ones, but those of Pt's alloys with Cr or Fe (CrPt₃, FePt, FePt₃ and Fe₃Pt) lay about as far below.", "r²SCAN can give a metal moments that are too large, or that the real one lacks, and can choose the wrong order."], "caution": "Some of these results are doubtful; see the notes after them.", "values": {"formation_energy_eV_per_atom": 0.114, "energy_above_hull_meV_per_atom": 219, "cohesive_energy_eV_per_atom": 4.51, "band_gap_eV": 0.0, "states_at_fermi_level_per_eV_per_atom": 0.37, "unenhanced_sommerfeld_coefficient_mJ_per_K2_per_mol_of_atoms": 0.88, "density_g_per_cm3": 7.48, "volume_Å3_per_atom": 11.01, "magnetic_order": "antiferromagnetic", "kind_of_order_is_decided_in_this_method": true, "net_moment_μB_per_formula_unit": 0.0, "dimensions_of_bonding": 3, "is_polar": false, "nearest_neighbours_Å": {"Co–C": 1.89, "Fe–C": 1.91, "Co–Zn": 2.64}, "neighbours": {"Fe": "2 C at 1.91 Å (180° apart), 4 Fe (2 at 2.64 and 2 at 2.77 Å), 4 Zn (2 at 2.65 and 2 at 2.72 Å) and 4 Co (2 at 2.65 and 2 at 2.72 Å)", "Co": "2 C at 1.89 Å (180° apart), 4 Zn (2 at 2.64 and 2 at 2.77 Å) and 8 Fe (4 at 2.65 and 4 at 2.72 Å)", "Zn": "4 Co (2 at 2.64 and 2 at 2.77 Å) and 8 Fe (4 at 2.65 and 4 at 2.72 Å) [cuboctahedron]", "C": "2 Co at 1.89 Å and 4 Fe at 1.91 Å [CCo₂Fe₄ octahedron]"}, "shortest_distances_of_other_pairs_Å": {"Co–Co": 3.78, "Zn–Zn": 3.78}, "lowest_mixture_of_other_formulas": [{"formula": "Fe5Co3", "space_group": "Im-3m", "share_of_atoms": 0.378, "formation_energy_eV_per_atom": -0.182, "structure_is_from": "the Materials Project"}, {"formula": "Fe4Zn9", "space_group": "I-43m", "share_of_atoms": 0.289, "formation_energy_eV_per_atom": -0.031, "structure_is_from": "the Materials Project"}, {"formula": "C", "share_of_atoms": 0.2}, {"formula": "Fe9Co7", "space_group": "Pm-3m", "share_of_atoms": 0.133, "formation_energy_eV_per_atom": -0.205, "structure_is_from": "the Materials Project"}], "energy_above_that_mixture_meV_per_atom": 219}, "structure": {"cell": {"a": 5.537, "b": 5.27, "c": 3.776, "beta": 91.98}, "sites": [["Fe", "4e", 0.25, 0.25, 0], ["Co", "2c", 0, 0, 0.5], ["Zn", "2d", 0, 0.5, 0.5], ["C", "2a", 0, 0, 0]], "relaxed_in": "r²SCAN", "before_relaxation": {"source": "a calculated one from the Alexandria database", "space_group": "P4/mmm", "cell": {"a": 3.76, "c": 3.775}, "sites": [["Fe", "2e", 0, 0.5, 0.5], ["Co", "1a", 0, 0, 0], ["Zn", "1c", 0.5, 0.5, 0], ["C", "1b", 0, 0, 0.5]]}}, "notes_on_the_results": {"notes": ["The crystal's relaxation began in space group P4/mmm with 5 atoms in the primitive cell, and didn't keep that symmetry.", "The formation energy is relative to ferromagnetic bcc Fe, ferromagnetic fcc Co (lower in r²SCAN than its usual form), hcp Zn and graphite.", "Against the structure on which the magnetic orders were first compared, the lowest one's relaxation strains the crystal by up to 3.7%."]}, "run_times": {"relaxation_and_ground_state": ["The learned potential PET-OMat, first guess at the structure, which DFT may not use (5 atoms): 10 s on 4 vCPUs (AMD EPYC).", "r²SCAN single point, 18 runs: from 4 s (5 atoms, 588 k-points, spin-polarised, light settings) to 19 s (10 atoms, 320 k-points, spin-polarised, light settings) on 4 vCPUs, summing to 2.9 min.", "r²SCAN single point, 4 runs (spin-polarised): from 7 s (10 atoms, 300 k-points, light settings) to 20 s (20 atoms, 256 k-points, light settings) on 16 vCPUs, summing to 49 s.", "r²SCAN relaxation (5 atoms, 686 k-points, spin-polarised, 6 steps): 24 s on 4 vCPUs (Intel Xeon).", "r²SCAN relaxation (10 atoms, 7×7×7 k-mesh, spin-polarised, 6 steps): 25 s on 16 vCPUs (AMD EPYC).", "r²SCAN single point (5 atoms, 490 k-points, spin-polarised, light settings): 18 s on 4 vCPUs (AMD EPYC).", "r²SCAN single point with band energies (10 atoms, 9×9×9 k-mesh, bands at 552 k-points, spin-polarised): 21 s on 16 vCPUs (AMD EPYC).", "Together these used 40 vCPU-minutes."]}}